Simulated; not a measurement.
{"material": "amorphous Ge₇₂La₅Te₂₃ oxide", "nominal_atomic_percent": {"Ge": 24.2, "La": 1.68, "O": 66.39, "Te": 7.73}, "how_its_cells_were_made": "The learned potential PET-MAD-S 1.6 cooled 6 melts of about 100 atoms (starting temperature 3100 to 3600 K) at 67 to 78 K/ps, with its pressure corrected to DFT's, to 45% of their starting temperature, and then to 300 K in a few ps. VASP, in r²SCAN+rVV10 without spin, then relaxed each glass's atoms and volume at 0 K. Springs kept the hot anions from pairing. So fast a quench leaves more disorder than a real glass has, and the composition may really crystallise or unmix.", "cell": "Number 2 of 6. One cell's values scatter about the glass's.", "atoms_in_the_cell": {"Ge": 24, "La": 2, "O": 65, "Te": 7}, "structure": {"method": "A learned potential's quench, last relaxed in r²SCAN+rVV10 by our DFT code.", "cubic_cell_side_angstrom": 11.538, "positions_angstrom": {"Ge": [[7.42, 3.19, 11.42], [3.77, 8.57, 11.31], [9.06, 5.36, 7.4], [9.03, 7.66, 9.51], [11.1, 11.03, 3.81], [1.01, 5.75, 2.45], [4.43, 4.25, 0.15], [7.27, 3.11, 8.25], [8.9, 10.33, 8.54], [2.46, 0.35, 7.88], [7.7, 0.59, 6.56], [5.06, 5.73, 2.77], [11.06, 5.19, 9.8], [1.51, 4.63, 5.16], [10.78, 10.78, 0.72], [2.78, 6.03, 9.67], [4.39, 3.34, 4.66], [9.97, 4.41, 1.13], [4.86, 1.47, 7.25], [6.81, 8.98, 10.58], [1.89, 6.91, 6.96], [0.85, 9.25, 6.12], [9.69, 7.51, 5.04], [7.98, 0.25, 11.1]], "La": [[0.88, 9.53, 9.61], [4.37, 0.62, 11.09]], "O": [[4.09, 5.05, 10.15], [0.09, 10.48, 2.21], [3.08, 10.07, 10.84], [2.13, 8.04, 5.57], [10.67, 4.02, 11.06], [11.24, 5.88, 1.31], [0.76, 8.05, 7.67], [2.52, 7.47, 10.68], [1.71, 10.36, 7.32], [9.02, 11.01, 0.8], [0.08, 0.63, 11.49], [9.24, 1.54, 10.69], [3.24, 4.52, 5.25], [7.55, 8.96, 8.97], [6.87, 10.51, 3.65], [6.55, 6.61, 2.78], [3.75, 2.69, 0.12], [0.89, 10.5, 4.82], [7.98, 7.99, 5.02], [3.58, 2.08, 3.68], [4.11, 8.46, 1.52], [6.16, 1.37, 3.03], [6.76, 1.52, 11.47], [9.76, 6.01, 5.93], [10.36, 4.57, 8.31], [3.09, 1.46, 6.67], [8.12, 1.25, 5.0], [10.72, 8.75, 5.67], [8.78, 5.79, 1.3], [3.99, 11.52, 1.83], [10.0, 8.94, 8.77], [5.42, 4.27, 3.62], [10.98, 1.23, 3.67], [9.42, 10.59, 3.96], [1.16, 5.34, 6.72], [7.69, 4.34, 7.06], [4.11, 0.3, 8.59], [8.66, 10.69, 6.85], [5.33, 2.64, 5.91], [1.84, 4.23, 2.34], [8.3, 6.56, 8.4], [7.79, 3.75, 9.8], [1.26, 5.17, 9.65], [0.83, 5.92, 4.18], [8.19, 7.93, 11.11], [10.13, 7.16, 3.38], [8.06, 8.58, 2.21], [8.63, 3.24, 1.12], [10.46, 6.78, 10.2], [5.65, 2.48, 8.52], [6.56, 10.49, 11.44], [3.21, 6.67, 8.08], [4.07, 5.52, 1.34], [5.3, 8.1, 10.59], [6.0, 0.21, 6.68], [0.81, 3.09, 4.73], [1.7, 7.38, 2.07], [8.3, 1.81, 7.67], [1.47, 0.6, 9.28], [11.08, 9.37, 11.35], [6.15, 4.24, 0.43], [10.74, 3.58, 2.52], [3.96, 6.84, 3.74], [10.51, 11.3, 9.0], [7.8, 11.39, 9.41]], "Te": [[9.59, 7.48, 1.55], [8.07, 0.42, 3.31], [0.73, 2.53, 2.89], [6.8, 8.41, 3.6], [2.99, 8.3, 3.06], [4.61, 0.43, 3.5], [10.94, 1.41, 9.85]]}}, "density": {"method": "The volume that VASP's r²SCAN+rVV10 gave after the learned potential's quench.", "known_error": "It was 4% from the measured density (root mean square) in 45 oxide glasses and dense films.", "g_per_cm3": 4.27}, "thermal_conductivity": {"method": "Calculated by the harmonic theory of Allen and Feldman, in r²SCAN+rVV10 without spin, by our plane-wave PAW DFT code. That relaxed the cell's atoms again at its volume, to 0.003 eV/Å, and found its force constants by perturbation theory, at 500 eV and Γ. They were interpolated to 4×4×4 wavevectors, with the long-ranged forces of the Born charges. A mode's diffusivity sums its couplings to the others by the heat flux, and we gave that sum's delta function a Gaussian's standard deviation of 1.1 meV, which is four spacings of the lower half of the modes. The modes have Bose–Einstein statistics, and the structure is frozen at every temperature. Anharmonicity, the long free paths of sound waves, any electrons' heat and a film's interfaces are left out.", "known_error": "It usually reads low, and it failed its check on films. For about 55 bulk oxide glasses at room temperature, it gave a median 0.8 of the measured value, and 0.65 to 1.1 for eight in ten. About a quarter of those were measured as diffusivities, which we multiplied by our own heat capacities. For 19 oxide and nitride films the median was 0.8 too, but that range was 0.5 to 1.6, and it predicted the changes between one laboratory's films no better than assuming none. In–Zn and In–Ga–Zn oxides read 0.45 to 0.75, and no oxide of Hf or Zr could be checked. Other temperatures are nearly unchecked, and the cold values can be much lower still, as Si₃N₄'s was at 100 K.", "at_300_k_w_per_m_k": 0.491, "along_x_y_and_z_at_300_k_w_per_m_k": [0.481, 0.494, 0.499], "by_temperature_w_per_m_k": {"100 K": 0.306, "150 K": 0.383, "200 K": 0.432, "250 K": 0.466, "300 K": 0.491, "400 K": 0.524, "500 K": 0.544, "600 K": 0.556}}, "dielectric_response": {"method": "Perturbation theory in r²SCAN+rVV10 by our DFT code, on a shifted 2×2×2 mesh, with the ions' part from the harmonic modes at Γ. One soft mode can dominate that part in a cell.", "known_error": "These weren't themselves checked against measurements. In 356 oxide cells both constants were a median 2% above those of a method in VASP, whose static constant erred by about 25% against measured oxides. That one was 1.6 to 1.8 times too high for five of nine films with much La or Zr, and only 0.4 to 0.6 of the four highest measured constants, those of Nb₂O₅, SrTa₂O₆, LaLuO₃ and a bismuth borate.", "electronic_dielectric_constant": 3.1, "static_dielectric_constant": 8.06, "mean_born_charges_e": {"Ge": 3.41, "La": 4.04, "O": -1.79, "Te": 3.79}}, "run_times": ["r²SCAN+rVV10 relaxation, perturbation theory with a field and Allen–Feldman sums in our DFT code (98 atoms): 686 s on 16 vCPUs (AMD EPYC)."]}